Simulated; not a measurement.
{"formula": "K2PmDyS4", "space_group": "P2/m", "property": "effective masses", "method": {"name": "r²SCAN+rVV10 without spin–orbit coupling or phonons, as the bare bands' conductivity masses, averaged over each edge's carriers at 300 K", "program": "Our DFT code and BoltzTraP2 26.3.1", "known_error": "We have no test with 4f electrons in the core, and in our tests against HSE06 with spin–orbit coupling, r²SCAN's mean masses were 8% off for the electrons of 12 semiconductors and 13% off for the holes of nine, which were mostly too light."}, "notes": ["A carrier's mass is the harmonic mean over directions.", "The distance to the next band is the least at one k-point, among the states within 0.1 eV of the edge.", "Real 4f levels, which are left out, can lie within the gap, and then take the place of a band edge.", "Coordinates of k are in the reciprocal axes of the conventional cell.", "The remaining notes are on the crystal's structure and ground state.", "Pm and Dy are calculated as trivalent, with their 4f electrons held in the core, so those moments and levels are left out. Their PAW files are pslibrary's, regenerated with an added f projector that was set by agreement with VASP.", "The gap in r²SCAN+rVV10 is usually too narrow, but the 4f levels that are left out, above all Pr's and Tb's, can really lie inside a wide gap, and make the real one narrower still."], "values": {"electron_mass_mₑ": 0.59, "electron_masses_by_direction_mₑ": {"along b": 0.51, "at 2° from a": 0.54, "at 2° from the normal to the ab plane": 0.77}, "electron_density_of_states_mass_mₑ": 1.0, "effective_density_of_conduction_states_at_300_K_per_cm3": 2.6e+19, "conduction_bottom_at": "zone-boundary point k = (0.5, 0.5, −0.5)", "distance_to_the_next_conduction_band_eV": 0.03, "hole_mass_mₑ": 0.87, "hole_masses_by_direction_mₑ": {"along b": 0.64, "along a": 0.64, "normal to the ab plane": 3.4}, "hole_density_of_states_mass_mₑ": 1.6, "effective_density_of_valence_states_at_300_K_per_cm3": 5.3e+19, "valence_top_at": "Γ", "distance_to_the_next_valence_band_eV": 0.0}, "structure": {"cell": {"a": 7.065, "b": 4.077, "c": 7.647, "beta": 107.93}, "sites": [["K", "1a", 0, 0, 0], ["K", "1e", 0.5, 0.5, 0], ["Pm", "1f", 0, 0.5, 0.5], ["Dy", "1g", 0.5, 0, 0.5], ["S", "2m", 0.2426, 0, 0.7083], ["S", "2n", 0.2711, 0.5, 0.2947]], "relaxed_in": "r²SCAN+rVV10", "starting_structure": "a calculated one from the Alexandria database"}, "ground_state": {"method": "r²SCAN+rVV10", "program": "our DFT code", "energy_above_hull_meV_per_atom": 4, "magnetic_order_without_4f_moments": "none"}, "notes_on_the_results": {"notes": ["The conduction band comes within 0.02 eV of its bottom at Γ too.", "Two bands meet at the valence top, to within 5 meV."]}, "run_times": {"this_property": ["Our DFT code, r²SCAN+rVV10 single point with band energies (8 atoms, 50 k-points, bands at 75 k-points): 25 s on 4 vCPUs (Intel Xeon).", "Our DFT code, r²SCAN+rVV10 single point with band energies, 4 runs (8 atoms, 50 k-points): from 9 s (bands at 320 k-points) to 13 s (bands at 282 k-points) on 16 vCPUs (Intel Xeon), summing to 42 s.", "BoltzTraP2, band interpolation and Boltzmann transport (8 atoms, 6 bands, 580 irreducible k-points): 7 s on 4 vCPUs (AMD EPYC).", "Together these used 13 vCPU-minutes."]}}